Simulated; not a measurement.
{"material": "amorphous Er₀.₅Si₀.₅O₁.₂₇N₀.₃₂ on monolayer MoS₂", "family": "amorphous insulators on monolayer channels", "design": {"channel": "MoS2", "host": "Er", "guest": "Si", "share": 0.5, "nitrogen": 0.2}, "what": "one periodic stack of amorphous Er₀.₅Si₀.₅O₁.₂₇N₀.₃₂ and monolayer MoS₂, with two interfaces", "formula": "Er23Mo12H8N15O62S24Si23", "method": "A stack is periodic, with one perfect trigonal prismatic sheet of 12 formula units between the two faces of a film of the insulator. The film was melted and quenched alone by the learned potential PET-MAD, with every mass set to 25 u, and four hydrogens on each face, which extra anions balance (two H₂O in an oxide). Restraints kept it within 21 Å, the anions apart, and each hydrogen on an anion near its face. That potential, with D3's dispersion, laid the sheet on the film and set the stack's height. Then r²SCAN+rVV10 relaxed its atoms for up to about eight steps at Γ, and r²SCAN at one other k-point lined up the sheet and the film's middle by the potentials at their atoms. The insulator's edges are medians over 6 cells of the glass alone, which PET-MAD quenched and r²SCAN relaxed. They are from PBE0 with 1/ε∞ of exact exchange, in one snapshot of PET-MAD's zero-point and 300 K vibrations. The sheet is cut from the 2H crystal, as r²SCAN+rVV10 relaxes that. Its edges are the free sheet's in HSE06, each moved as spin–orbit coupling moves r²SCAN's. The code is our DFT code, but for the crystal, the spin–orbit shifts and the glass's ε∞, which are VASP's.", "check_against_measurements": {"summary": "This method failed its check, against 20 barriers for holes by photoemission on MoS₂ and WS₂ of one or more layers. A change of insulator was 1.31 eV off (root mean square), where 0.5 was allowed and predicting no change gives 1.28. The values were 1.0 eV off, and the worst, one each of TiO₂ and ZnO, 2.5 eV. Three changes of channel on silica were 0.95 eV off, against 0.57. Six conduction edges by internal photoemission were from 0.4 eV too low to 1.4 eV too high. These figures are from before hydrogen was tethered to the anions in the melt. The channel's gap, which the barrier for electrons subtracts, is unchecked, as are the density, the permittivity and the bonds.", "properties": {}}, "known_limit": "Where our DFT code holds a lanthanide's 4f shell in the core, it uses pslibrary's PAW files with an added f projector. That projector was set by agreement with VASP, so a repeat in VASP isn't wholly independent.", "caveats": ["The barriers rest on the dipoles of the film's faces, which the potential and the assumed amount of hydrogen set, and the standard errors leave that out. The potential feels no long-range field, and nothing keeps a film unpolarised. So a stack's barriers are for the film's middle, between faces whose own can differ by 2 eV. An insulator that is grown on a sheet may meet it quite differently, and its screening of the sheet's gap isn't included.", "A stack has a gap if r²SCAN gives it over 0.3 eV at its one k-point. The others are averaged in, and the mean is unsound if they are the majority.", "The learned potential treated Er as Y. DFT has Er with its 4f shell in the core, so the edges leave out any 4f levels.", "By our own rule, a cell is partly crystallised if its cations' strongest Bragg peak is over half a perfect crystal's. Glassy ones have 0.15 to 0.4 of it, and some lie between.", "The hybrid's gaps of these glasses can miss those of real films by about 2 eV either way. Silica's is 9.9 eV against a measured 8.9 (Afanas'ev and Stesmans, 2000).", "The quick quench leaves defects in some films, such as molecules of water, or silicon with under four anions."], "against_photoemission": "This very pair wasn't compared. In the check's SiO₂ on monolayer MoS₂, the insulator's conduction edge over the channel's valence edge is 1.41 eV above one group's measured value. In the check's SiO₂ on multilayer MoS₂, the insulator's conduction edge over the channel's valence edge is 0.97 eV above one group's measured value. Nitrogen moves the valence edge, and this design may miss by another amount.", "this_stack": {"electron_barrier_ev": 0.986, "hole_barrier_ev": 2.593, "r2scan_gap_at_one_k_point_ev": 0.003}, "mean_of_all_stacks": {"electron_barrier_ev": 2.751, "hole_barrier_ev": 0.829, "percent_with_a_gap": 93.75}, "partly_crystallised": false, "strongest_bragg_peak_of_the_cations": 0.213, "closest_pair_across_without_hydrogen": {"atoms": "S–O", "angstrom": 3.08}, "hydrogens_on_no_anion": 0, "oxygens_with_two_or_more_hydrogens": 0, "silicons_with_under_four_anions": 0, "quench_ps": 15.0, "structure_from_learned_potential": {"lattice_angstrom": [[11.0, 0.0, 0.0], [-5.5, 9.526, 0.0], [0.0, 0.0, 25.867]], "sites_fractional": [["Mo", 0.1839, 0.6671, 0.0568], ["S", 0.8509, 0.3338, 0.9963], ["S", 0.851, 0.3346, 0.1165], ["Mo", 0.3515, 0.0024, 0.057], ["S", 0.0169, 0.6669, 0.9968], ["S", 0.0168, 0.6676, 0.1166], ["Mo", 0.1855, 0.168, 0.0562], ["S", 0.8518, 0.8343, 0.9957], ["S", 0.8516, 0.834, 0.1159], ["Mo", 0.3501, 0.4993, 0.0561], ["S", 0.0184, 0.1684, 0.9962], ["S", 0.0182, 0.1678, 0.1159], ["Mo", 0.5191, 0.8346, 0.0568], ["S", 0.1843, 0.5014, 0.9963], ["S", 0.1842, 0.5007, 0.1166], ["Mo", 0.5177, 0.3347, 0.0562], ["S", 0.1851, 0.0009, 0.9964], ["S", 0.1838, 0.0013, 0.1167], ["Mo", 0.6859, 0.6672, 0.0556], ["S", 0.3512, 0.3344, 0.996], ["S", 0.3512, 0.3343, 0.1164], ["Mo", 0.8508, 0.0002, 0.056], ["S", 0.5177, 0.6676, 0.9962], ["S", 0.519, 0.6657, 0.1153], ["Mo", 0.6848, 0.1682, 0.0565], ["S", 0.3532, 0.8358, 0.998], ["S", 0.3509, 0.8349, 0.1169], ["Mo", 0.8502, 0.4999, 0.0564], ["S", 0.5178, 0.1678, 0.9965], ["S", 0.5189, 0.1696, 0.1169], ["Mo", 0.0177, 0.8344, 0.0562], ["S", 0.6844, 0.5001, 0.9957], ["S", 0.6844, 0.5012, 0.1163], ["Mo", 0.0174, 0.3349, 0.0563], ["S", 0.684, 0.0013, 0.9962], ["S", 0.6852, 0.0017, 0.1166], ["O", 0.6155, 0.9202, 0.7683], ["Er", 0.4716, 0.2003, 0.3411], ["Er", 0.16, 0.8606, 0.5262], ["Si", 0.4579, 0.7138, 0.3534], ["O", 0.446, 0.7406, 0.2209], ["Si", 0.1581, 0.0586, 0.409], ["N", 0.5571, 0.2213, 0.8221], ["N", 0.636, 0.7221, 0.482], ["O", 0.5687, 0.8165, 0.3081], ["O", 0.5758, 0.3702, 0.4661], ["Si", 0.173, 0.3471, 0.424], ["O", 0.0461, 0.1678, 0.81], ["O", 0.1992, 0.7172, 0.4789], ["Si", 0.8669, 0.6941, 0.5804], ["N", 0.1973, 0.0142, 0.6523], ["O", 0.3247, 0.1325, 0.4056], ["O", 0.5198, 0.1113, 0.686], ["N", 0.8818, 0.7268, 0.6443], ["Si", 0.6825, 0.3897, 0.8196], ["O", 0.1794, 0.4145, 0.3654], ["O", 0.5343, 0.931, 0.5121], ["O", 0.6414, 0.5087, 0.8077], ["Si", 0.9065, 0.8644, 0.3476], ["O", 0.7293, 0.8437, 0.2296], ["Si", 0.572, 0.7413, 0.2522], ["O", 0.0801, 0.9565, 0.3601], ["Er", 0.3555, 0.253, 0.5005], ["O", 0.8744, 0.7258, 0.3161], ["N", 0.8697, 0.984, 0.3193], ["Er", 0.8376, 0.5207, 0.3242], ["O", 0.4156, 0.5419, 0.8184], ["Si", 0.0147, 0.7255, 0.6801], ["Er", 0.4164, 0.71, 0.7755], ["N", 0.2005, 0.294, 0.5554], ["O", 0.7985, 0.3134, 0.4783], ["O", 0.0404, 0.558, 0.3619], ["Er", 0.9784, 0.9829, 0.6604], ["O", 0.3696, 0.0586, 0.514], ["O", 0.0504, 0.7994, 0.8254], ["O", 0.8584, 0.174, 0.7411], ["O", 0.3642, 0.7172, 0.6917], ["Si", 0.8391, 0.9934, 0.2551], ["N", 0.902, 0.1554, 0.5298], ["O", 0.332, 0.252, 0.8644], ["O", 0.8222, 0.4076, 0.6223], ["O", 0.8657, 0.9015, 0.7425], ["Er", 0.3246, 0.2483, 0.6937], ["O", 0.5873, 0.1189, 0.58], ["O", 0.9515, 0.6447, 0.7343], ["Er", 0.5132, 0.6817, 0.6475], ["O", 0.0944, 0.1683, 0.715], ["O", 0.9581, 0.6143, 0.5555], ["Er", 0.3287, 0.9106, 0.6651], ["N", 0.3406, 0.3109, 0.2998], ["Er", 0.01, 0.5359, 0.8005], ["N", 0.0455, 0.3607, 0.4539], ["O", 0.5615, 0.4008, 0.689], ["Er", 0.6384, 0.5856, 0.4208], ["N", 0.4821, 0.577, 0.3626], ["O", 0.1061, 0.475, 0.8668], ["O", 0.3021, 0.6725, 0.3313], ["O", 0.8161, 0.4538, 0.8625], ["O", 0.3092, 0.1641, 0.7704], ["Si", 0.4613, 0.002, 0.5449], ["N", 0.1306, 0.9038, 0.6993], ["Er", 0.8558, 0.9235, 0.4814], ["O", 0.545, 0.5825, 0.2622], ["Si", 0.1548, 0.53, 0.3341], ["Si", 0.4841, 0.4773, 0.3129], ["Si", 0.0395, 0.2607, 0.5715], ["O", 0.6026, 0.4328, 0.3344], ["O", 0.7075, 0.9287, 0.6709], ["N", 0.1155, 0.4164, 0.7596], ["Er", 0.7227, 0.5742, 0.7304], ["Er", 0.0801, 0.9881, 0.782], ["Er", 0.6905, 0.0278, 0.3667], ["N", 0.3317, 0.4453, 0.6518], ["O", 0.0058, 0.0774, 0.2339], ["O", 0.6243, 0.2067, 0.3998], ["Er", 0.2172, 0.36, 0.8457], ["O", 0.8697, 0.2281, 0.331], ["Si", 0.6881, 0.3339, 0.4405], ["Si", 0.2059, 0.8326, 0.8409], ["O", 0.0519, 0.4216, 0.5879], ["Si", 0.3475, 0.4141, 0.5883], ["O", 0.1048, 0.4445, 0.2784], ["Si", 0.0211, 0.2345, 0.7556], ["O", 0.2145, 0.7624, 0.8952], ["O", 0.7817, 0.3912, 0.7705], ["N", 0.0878, 0.6415, 0.6467], ["O", 0.4963, 0.8196, 0.402], ["O", 0.6083, 0.7042, 0.727], ["O", 0.3369, 0.8778, 0.5804], ["Si", 0.6139, 0.6734, 0.544], ["Si", 0.8882, 0.2247, 0.4738], ["Er", 0.0107, 0.5406, 0.4501], ["O", 0.829, 0.8143, 0.4044], ["O", 0.1135, 0.1833, 0.4006], ["Er", 0.6549, 0.152, 0.7547], ["Si", 0.3858, 0.1717, 0.8273], ["Er", 0.1717, 0.4972, 0.6781], ["O", 0.6816, 0.8199, 0.5794], ["O", 0.3028, 0.0009, 0.8405], ["Si", 0.9778, 0.5178, 0.6033], ["O", 0.2485, 0.7472, 0.7992], ["O", 0.6093, 0.1313, 0.3025], ["Er", 0.075, 0.2163, 0.3136], ["Er", 0.419, 0.7234, 0.4829], ["Er", 0.7365, 0.0405, 0.5946], ["O", 0.4422, 0.3307, 0.581], ["O", 0.8248, 0.3769, 0.2629], ["O", 0.8144, 0.0852, 0.4368], ["N", 0.4423, 0.5829, 0.5609], ["O", 0.7906, 0.1097, 0.242], ["O", 0.9619, 0.1596, 0.6224], ["O", 0.3219, 0.4035, 0.4503], ["Si", 0.7111, 0.8806, 0.7306], ["Er", 0.6016, 0.3001, 0.6256], ["O", 0.7983, 0.4917, 0.4136], ["O", 0.1018, 0.9932, 0.4659], ["Si", 0.772, 0.2183, 0.2809], ["O", 0.7033, 0.5952, 0.5627], ["O", 0.9437, 0.8363, 0.5443], ["H", 0.0183, 0.4335, 0.2625], ["H", 0.4298, 0.7059, 0.1858], ["H", 0.3412, 0.298, 0.2603], ["H", 0.0211, 0.1094, 0.1976], ["H", 0.2032, 0.8024, 0.9267], ["H", 0.4977, 0.5272, 0.8185], ["H", 0.8053, 0.4821, 0.8967], ["H", 0.1206, 0.5289, 0.898]]}, "structure_after_r2scan": {"lattice_angstrom": [[11.0, 0.0, 0.0], [-5.5, 9.526, 0.0], [0.0, 0.0, 25.867]], "sites_fractional": [["Mo", 0.2455, 0.6612, 0.0503], ["S", 0.9129, 0.3295, 0.9903], ["S", 0.9135, 0.3302, 0.1108], ["Mo", 0.4151, 0.9993, 0.0508], ["S", 0.0797, 0.6626, 0.9903], ["S", 0.0803, 0.6634, 0.1105], ["Mo", 0.2487, 0.1643, 0.0504], ["S", 0.9142, 0.8305, 0.99], ["S", 0.9141, 0.83, 0.1105], ["Mo", 0.4133, 0.4963, 0.0504], ["S", 0.0805, 0.1641, 0.9905], ["S", 0.08, 0.1638, 0.1101], ["Mo", 0.5829, 0.8304, 0.0508], ["S", 0.2472, 0.4961, 0.9896], ["S", 0.247, 0.4965, 0.1105], ["Mo", 0.5791, 0.3286, 0.0506], ["S", 0.2476, 0.9968, 0.9903], ["S", 0.2467, 0.9969, 0.1105], ["Mo", 0.7482, 0.665, 0.0502], ["S", 0.4142, 0.3304, 0.9904], ["S", 0.4137, 0.3303, 0.1107], ["Mo", 0.9125, 0.9951, 0.0503], ["S", 0.5806, 0.6635, 0.9904], ["S", 0.5811, 0.6623, 0.1104], ["Mo", 0.7466, 0.1634, 0.0507], ["S", 0.4156, 0.8305, 0.9916], ["S", 0.4136, 0.83, 0.1099], ["Mo", 0.9144, 0.4965, 0.0505], ["S", 0.5805, 0.1635, 0.9904], ["S", 0.5809, 0.1642, 0.111], ["Mo", 0.0799, 0.8297, 0.0504], ["S", 0.7467, 0.496, 0.9903], ["S", 0.747, 0.497, 0.1102], ["Mo", 0.0805, 0.332, 0.0503], ["S", 0.747, 0.9969, 0.9904], ["S", 0.748, 0.9975, 0.1108], ["O", 0.6045, 0.9223, 0.7684], ["Er", 0.4604, 0.1914, 0.3481], ["Er", 0.1409, 0.8615, 0.5255], ["Si", 0.4456, 0.7078, 0.3536], ["O", 0.4391, 0.7178, 0.2183], ["Si", 0.1384, 0.0581, 0.4121], ["N", 0.5152, 0.2054, 0.8229], ["N", 0.6256, 0.7268, 0.4817], ["O", 0.5608, 0.8063, 0.3082], ["O", 0.5627, 0.3917, 0.4708], ["Si", 0.144, 0.3367, 0.4245], ["O", 0.0217, 0.1735, 0.809], ["O", 0.1876, 0.716, 0.4815], ["Si", 0.8535, 0.6998, 0.5828], ["N", 0.1749, 0.0132, 0.6589], ["O", 0.3055, 0.1341, 0.4088], ["O", 0.502, 0.1007, 0.6864], ["N", 0.8627, 0.7332, 0.6465], ["Si", 0.6448, 0.3732, 0.822], ["O", 0.1631, 0.4112, 0.3664], ["O", 0.5065, 0.9224, 0.5187], ["O", 0.6103, 0.4972, 0.81], ["Si", 0.8912, 0.8684, 0.3519], ["O", 0.7234, 0.8388, 0.2287], ["Si", 0.567, 0.732, 0.252], ["O", 0.0596, 0.939, 0.3675], ["Er", 0.3432, 0.2583, 0.5022], ["O", 0.8259, 0.7054, 0.3365], ["N", 0.8722, 0.9836, 0.3145], ["Er", 0.8142, 0.5086, 0.33], ["O", 0.3901, 0.5479, 0.8171], ["Si", 0.9863, 0.7261, 0.6854], ["Er", 0.4095, 0.7221, 0.7738], ["N", 0.1815, 0.2969, 0.5602], ["O", 0.7836, 0.3276, 0.4837], ["O", 0.0247, 0.5558, 0.3625], ["Er", 0.957, 0.9819, 0.6619], ["O", 0.3503, 0.0591, 0.5154], ["O", 0.044, 0.7428, 0.8268], ["O", 0.8326, 0.179, 0.7404], ["O", 0.3511, 0.7186, 0.6912], ["Si", 0.8306, 0.9934, 0.252], ["N", 0.8817, 0.1632, 0.5331], ["O", 0.3059, 0.2677, 0.8615], ["O", 0.7983, 0.4141, 0.6273], ["O", 0.8511, 0.9096, 0.7427], ["Er", 0.2962, 0.2498, 0.6909], ["O", 0.5711, 0.1229, 0.5809], ["O", 0.9101, 0.6397, 0.7376], ["Er", 0.4994, 0.688, 0.6464], ["O", 0.0696, 0.1703, 0.7149], ["O", 0.9481, 0.6216, 0.5624], ["Er", 0.3024, 0.9062, 0.6719], ["N", 0.3223, 0.3071, 0.3028], ["Er", 0.9664, 0.5272, 0.8018], ["N", 0.02, 0.3589, 0.4529], ["O", 0.5307, 0.3836, 0.6918], ["Er", 0.6482, 0.6111, 0.4175], ["N", 0.4691, 0.5715, 0.3659], ["O", 0.0959, 0.5006, 0.8636], ["O", 0.2899, 0.6664, 0.3309], ["O", 0.7795, 0.4312, 0.8641], ["O", 0.2844, 0.1778, 0.7677], ["Si", 0.4381, 0.0025, 0.5492], ["N", 0.1041, 0.9052, 0.7049], ["Er", 0.84, 0.9347, 0.4872], ["O", 0.5402, 0.5754, 0.2661], ["Si", 0.1394, 0.5267, 0.3351], ["Si", 0.4699, 0.4693, 0.3165], ["Si", 0.0193, 0.2619, 0.5757], ["O", 0.5847, 0.4213, 0.3381], ["O", 0.6886, 0.9247, 0.6701], ["N", 0.0921, 0.4198, 0.7596], ["Er", 0.6838, 0.5569, 0.7331], ["Er", 0.0638, 0.0043, 0.7809], ["Er", 0.7003, 0.0055, 0.3682], ["N", 0.3209, 0.4559, 0.6535], ["O", 0.9954, 0.0911, 0.23], ["O", 0.6085, 0.2272, 0.4058], ["Er", 0.1899, 0.3718, 0.8422], ["O", 0.8612, 0.2144, 0.3345], ["Si", 0.6736, 0.3515, 0.4468], ["Si", 0.2092, 0.8436, 0.835], ["O", 0.0309, 0.4215, 0.597], ["Si", 0.3323, 0.4187, 0.5903], ["O", 0.0857, 0.4384, 0.2799], ["Si", 0.9955, 0.2389, 0.7545], ["O", 0.2722, 0.8111, 0.887], ["O", 0.7431, 0.378, 0.7718], ["N", 0.0654, 0.6425, 0.6553], ["O", 0.4861, 0.8157, 0.4019], ["O", 0.592, 0.7037, 0.7266], ["O", 0.3111, 0.8881, 0.5866], ["Si", 0.6013, 0.6754, 0.5434], ["Si", 0.8646, 0.2307, 0.4768], ["Er", 0.0002, 0.5476, 0.4501], ["O", 0.8026, 0.8586, 0.405], ["O", 0.0854, 0.1744, 0.3981], ["Er", 0.625, 0.1414, 0.7559], ["Si", 0.3497, 0.1766, 0.8261], ["Er", 0.1618, 0.5073, 0.6809], ["O", 0.6705, 0.8265, 0.5776], ["O", 0.2301, 0.0039, 0.8367], ["Si", 0.9575, 0.5205, 0.6107], ["O", 0.2932, 0.8224, 0.7871], ["O", 0.5961, 0.1128, 0.3141], ["Er", 0.0687, 0.2205, 0.3115], ["Er", 0.4087, 0.7285, 0.4819], ["Er", 0.7143, 0.0387, 0.596], ["O", 0.4229, 0.329, 0.5842], ["O", 0.7991, 0.3619, 0.2714], ["O", 0.7845, 0.0868, 0.4425], ["N", 0.4303, 0.5849, 0.5613], ["O", 0.7656, 0.0983, 0.2457], ["O", 0.9368, 0.1506, 0.6238], ["O", 0.2872, 0.3835, 0.4532], ["Si", 0.6956, 0.8805, 0.7299], ["Er", 0.5797, 0.2943, 0.6284], ["O", 0.7888, 0.5036, 0.4175], ["O", 0.0835, 0.0036, 0.4705], ["Si", 0.7527, 0.2038, 0.2882], ["O", 0.6916, 0.6003, 0.5637], ["O", 0.9316, 0.8415, 0.5464], ["H", 0.9964, 0.4238, 0.2656], ["H", 0.4451, 0.7547, 0.1837], ["H", 0.328, 0.2894, 0.2641], ["H", 0.0189, 0.1203, 0.1936], ["H", 0.2643, 0.8521, 0.9189], ["H", 0.4675, 0.5278, 0.8213], ["H", 0.7734, 0.4551, 0.8998], ["H", 0.1117, 0.5523, 0.8953]]}, "definitions": "The barrier for holes is the channel's valence edge less the insulator's, and that for electrons is the insulator's conduction edge less the channel's. By our own rule, the glass's valence edge passes over one filled level for every 20 anions, which in oxides usually puts it 0.2 to 0.7 eV under the highest, and with nitrogen can put it further. Its conduction edge passes over up to as many empty levels that are spread over fewer than ten atoms.", "run_times": ["r²SCAN and HSE06 on the channel in our DFT code, 2 runs (3 to 12 atoms): 8 to 30 s each on 16 vCPUs (AMD EPYC, Intel Xeon).", "melt, quench and vibrations of the glass with PET-MAD, 6 runs (109 atoms): 1,514 to 2,383 s each on 4 vCPUs (AMD EPYC).", "r²SCAN relaxation of the glass in our DFT code, 6 runs (109 atoms): 130 to 353 s each on 16 vCPUs (AMD EPYC).", "levels of the glass in our DFT code, once with HSE06 and twice with dielectric-dependent PBE0, 6 runs (109 atoms): 195 to 494 s each on 16 vCPUs (AMD EPYC).", "melt and quench of the film with PET-MAD, 16 runs (131 atoms): 1,074 to 2,327 s each on 4 vCPUs (AMD EPYC, Intel Xeon).", "relaxation of the sheet on the film with PET-MAD and D3, 16 runs (167 atoms): 267 to 628 s each on 4 vCPUs (AMD EPYC, Intel Xeon).", "r²SCAN+rVV10 relaxation of the stack in our DFT code, 16 runs (167 atoms): 68 to 155 s each on 16 vCPUs (AMD EPYC, Intel Xeon)."]}